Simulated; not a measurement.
{"formula": "SrCaNi2", "space_group": "Amm2", "property": "electric field gradients and quadrupole couplings", "method": {"name": "r²SCAN", "program": "our DFT code", "known_error": "In our tests on 74 crystals, 83 quadrupole couplings of various elements lay typically 10% from the measured ones, and within 25% four times in five, though small ones can be far off."}, "notes": ["The gradients are for atoms at rest. Vzz is the tensor's principal value of largest size. A coupling is the size of eQVzz/h, for the isotope's tabulated quadrupole moment Q (Stone, IAEA, INDC(NDS)-0833, 2021). A site's number counts its element's sites in the structure's order."], "caution": "Some of these results are doubtful; see the notes after them.", "values": {"sites": {"Sr": {"Vzz_1e21_V_per_m2": 3.89, "asymmetry": 0.89, "isotope": "87Sr", "quadrupole_coupling_size_MHz": 28.7, "highest_NQR_line_MHz": 4.47}, "Ca": {"Vzz_1e21_V_per_m2": -2.25, "asymmetry": 0.03, "Vzz_axis": "along b", "isotope": "43Ca", "quadrupole_coupling_size_MHz": 2.22, "highest_NQR_line_MHz": 0.476}, "Ni1": {"Vzz_1e21_V_per_m2": 2.67, "asymmetry": 0.47, "isotope": "61Ni", "quadrupole_coupling_size_MHz": 10.5, "highest_NQR_line_MHz": 5.41}, "Ni2": {"Vzz_1e21_V_per_m2": 2.88, "asymmetry": 0.1, "isotope": "61Ni", "quadrupole_coupling_size_MHz": 11.3, "highest_NQR_line_MHz": 5.64}}}, "structure": {"cell": {"a": 4.115, "b": 4.355, "c": 10.686}, "sites": [["Sr", "2a", 0, 0, 0], ["Ca", "2b", 0.5, 0, 0.2825], ["Ni", "2a", 0, 0, 0.6956], ["Ni", "2b", 0.5, 0, 0.6115]], "relaxed_in": "r²SCAN", "starting_structure": "a calculated one from the Alexandria database"}, "ground_state": {"method": "r²SCAN", "program": "our DFT code", "energy_above_hull_meV_per_atom": 86, "magnetic_order": "none"}, "notes_on_the_results": {"notes": ["The gradient at Ni1 and Ni2 is less sure than the known error says. In our repeats of gradients over 0.3 × 10²¹ V/m² that passed our other checks, our DFT code's and VASP's sizes differed by over a quarter at 17 of 48 sites of Ni and 12 of 44 of Ir, against 4% of all others.", "At Sr, Ni1 and Ni2, a coarser mesh of k-points may change the gradient by up to a quarter, or by 0.04 × 10²¹ V/m² where it is small.", "Where the asymmetry is near 1, Vzz's sign and axis say little."]}, "run_times": {"this_property": ["Our DFT code, r²SCAN single point with electric field gradients, 2 runs (4 atoms): 22 s (4,000 k-points) and 66 s (10,752 k-points) on 16 vCPUs (AMD EPYC)."]}}